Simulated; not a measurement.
{"formula": "ZrTaRh2", "space_group": "Amm2", "property": "plasma frequency and Fermi velocity", "method": {"name": "r²SCAN", "program": "The DFT code and BoltzTraP2 26.3.1", "known_error": "In our tests on 28 metals, its plasma frequencies missed the measured ones by 13% in the median and were mostly too high, most of all in the magnets Fe and FeSn, at 1.7 and 2.6 times the measured."}, "notes": ["BoltzTraP2 interpolated the bands from 484 irreducible k-points. The sums over the Fermi surface are at 300 K, without spin–orbit coupling. The plasma frequency is Drude's, unscreened. All electrons are taken to have one mean free path λ, which isn't calculated. Correlations that make electrons heavier are left out."], "structure": {"cell": {"a": 4.33, "b": 3.107, "c": 10.119}, "sites": [["Zr", "2a", 0, 0, 0], ["Ta", "2b", 0.5, 0, 0.2856], ["Rh", "2a", 0, 0, 0.7388], ["Rh", "2b", 0.5, 0, 0.5524]], "relaxed_in": "r²SCAN", "starting_structure": "a calculated one from the Alexandria database"}, "values": {"plasma_frequency_eV": 4.08, "rms_fermi_velocity_1e5_m_per_s": 3.85, "resistivity_times_mean_free_path_1e-16_ohm_m2": 12.6, "lowest_plasma_frequency_eV": 2.95, "highest_plasma_frequency_eV": 5.0, "resistivity_times_mean_free_path_along_best_axis_1e-16_ohm_m2": 8.88, "resistivity_times_mean_free_path_along_worst_axis_1e-16_ohm_m2": 21.9}, "ground_state": {"method": "r²SCAN", "program": "dft", "energy_above_hull_meV_per_atom": 61, "magnetic_order": "none"}, "notes_on_the_results": {"notes": ["The plasma frequency is 5.00 eV along b, 4.01 along a and 2.95 along c, with a root mean square of 4.08. On their own k-mesh, these sums have 0.73 states per eV and atom at the Fermi level.", "The resistivity times λ is 8.88 × 10⁻¹⁶ Ω m² along b, 12.5 along a and 21.9 along c, with a harmonic mean of 12.6."]}, "run_times": {"this_property": ["r²SCAN single point with band energies, 3 runs (4 atoms, 648 k-points): from 16 s (bands at 192 k-points) to 20 s (bands at 320 k-points) on 4 vCPUs (Intel Xeon), summing to 54 s.", "BoltzTraP2, band interpolation and Boltzmann transport, 2 runs (4 atoms): 5 s (4 bands, 192 irreducible k-points) and 6 s (5 bands, 484 irreducible k-points) on 4 vCPUs (AMD EPYC).", "Together these used 4.3 vCPU-minutes."]}}